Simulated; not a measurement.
{"series": "Mo((CH3)3CN)2(N(CH3)2)* → Mo((CH3)3CN)2* + N(CH3)2*, on the clean faces of conductors", "what_changes": "the face", "about": "These values are gathered from the members' own records, and the series may have further members that aren't given here. A pair of members is compared in the methods that have both. The methods disagree on it if two put it in opposite orders, each by more than any stated margin, and it's otherwise too close to tell if one is within that margin. Signs are counted likewise. A percentage is null where the mean size is within the margin. Agreement between methods doesn't show that they're right.", "quantities": [{"quantity": "the reaction's energy, in eV", "methods_and_checks": ["Plane-wave PAW DFT. rev-vdW-DF2 made the structures and vibrations, from starts that learned potentials proposed, and r²SCAN+rVV10, optB88-vdW and RPBE are single points on those structures. optB88-vdW is close kin to rev-vdW-DF2, so their agreement shows little, and RPBE has no dispersion, so it binds large fragments too weakly. A star marks what is adsorbed. Each fragment is alone in its cell on a clean face, where a film that grows is crowded and rough. Energies are electronic, with no zero-point energy unless they say so. Against 9 binding energies of H, O and small molecules on Ru, Rh and Ir, derived from measurements, the mean absolute error was 0.33 eV (29% of the mean size) in rev-vdW-DF2, 0.49 (43%) in r²SCAN+rVV10, 0.33 (29%) in optB88-vdW and 0.29 (25%) in RPBE. In rev-vdW-DF2, all of them were too strong. RPBE's error is mostly that of NH₃ and two alkanes, which it binds too weakly or not at all. In rev-vdW-DF2, 7 differences between them of over 0.2 eV (0.61 on average) were 25% off, and 100% had the right sign. So rev-vdW-DF2 missed our pass mark (0.2 eV and 25%, with differences under 50% off and 85% right in sign). Trends between faces are barely tested. No measured case had a halogen, a precursor or a large ligand, or was on Mo or a compound. In all 26 whole reactions that were checked against tabulated enthalpies (of metal halides, carbonyls and RuO₄), all four methods put the way from the gaseous precursor to the film too far uphill, by a mean 1.6 to 1.9 eV a molecule (47% to 57% of the mean size). Their spread doesn't show this error, and how it's shared among the steps is unknown."], "members": [{"member": "Mo(110)", "note": "Mo((CH3)3CN)2* has a ligand that touches its Mo only by another atom than the usual N, which is 3.46 Å away.", "rev-vdW-DF2": -0.83, "r²SCAN+rVV10": -0.92, "optB88-vdW": -0.78, "RPBE": -0.91}, {"member": "Mo(111)", "rev-vdW-DF2": -0.87, "r²SCAN+rVV10": -1.09, "optB88-vdW": -0.73, "RPBE": -0.65}, {"member": "Mo(321)", "rev-vdW-DF2": -1.21, "r²SCAN+rVV10": -1.34, "optB88-vdW": -1.14, "RPBE": -1.52}, {"member": "Mo₃Si(110)", "rev-vdW-DF2": -0.57, "r²SCAN+rVV10": -0.5, "optB88-vdW": -0.53, "RPBE": -0.55}, {"member": "Mo₅Si₃(110)", "rev-vdW-DF2": -1.44, "r²SCAN+rVV10": -1.51, "optB88-vdW": -1.38, "RPBE": -1.03}, {"member": "hexagonal MoSi₂(10-11)", "rev-vdW-DF2": -0.49, "r²SCAN+rVV10": -0.62, "optB88-vdW": -0.39, "RPBE": -0.16}, {"member": "tetragonal MoSi₂(110)", "rev-vdW-DF2": -0.13, "r²SCAN+rVV10": -0.07, "optB88-vdW": -0.1, "RPBE": -0.31}, {"member": "tetragonal MoSi₂(112)", "rev-vdW-DF2": -0.67, "r²SCAN+rVV10": -0.84, "optB88-vdW": -0.62, "RPBE": -0.71}, {"member": "β-Mo₂N(001)", "note": "Mo((CH3)3CN)2(N(CH3)2)* had the program's warning on its electronic state: density in vacuum. Mo((CH3)3CN)2* had the program's warning on its electronic state: density in vacuum.", "rev-vdW-DF2": -0.1, "r²SCAN+rVV10": -0.11, "optB88-vdW": -0.06, "RPBE": -0.28}], "agreement": {"margin": 0.05, "all methods but RPBE": {"on_each_member's_sign": {"agree": 9, "disagree": 0}, "on_each_pair's_order": {"agree": 33, "disagree": 1, "too_close_to_tell": 2}}, "all methods": {"on_each_member's_sign": {"agree": 9, "disagree": 0}, "on_each_pair's_order": {"agree": 29, "disagree": 6, "too_close_to_tell": 1}}, "r²SCAN+rVV10 against rev-vdW-DF2": {"on_each_member's_sign": {"agree": 9, "disagree": 0}, "on_each_pair's_order": {"agree": 33, "disagree": 1, "too_close_to_tell": 2}, "mean_difference": -0.0767, "mean_absolute_difference_as_percent_of_the_mean_size": 15.1, "mean_absolute_difference_in_changes_between_members_as_percent_of_their_mean_size": 22.3}, "optB88-vdW against rev-vdW-DF2": {"on_each_member's_sign": {"agree": 9, "disagree": 0}, "on_each_pair's_order": {"agree": 34, "disagree": 0, "too_close_to_tell": 2}, "mean_difference": 0.0644, "mean_absolute_difference_as_percent_of_the_mean_size": 9.2, "mean_absolute_difference_in_changes_between_members_as_percent_of_their_mean_size": 7.2}, "RPBE against rev-vdW-DF2": {"on_each_member's_sign": {"agree": 9, "disagree": 0}, "on_each_pair's_order": {"agree": 30, "disagree": 4, "too_close_to_tell": 2}, "mean_difference": 0.0211, "mean_absolute_difference_as_percent_of_the_mean_size": 28.1, "mean_absolute_difference_in_changes_between_members_as_percent_of_their_mean_size": 55.2}}}, {"quantity": "the barrier, as the rise from the reactants to the highest of them, the top and the products, in eV", "methods_and_checks": ["Plane-wave PAW DFT. rev-vdW-DF2 made the structures and vibrations, from starts that learned potentials proposed, and r²SCAN+rVV10, optB88-vdW and RPBE are single points on those structures. optB88-vdW is close kin to rev-vdW-DF2, so their agreement shows little, and RPBE has no dispersion, so it binds large fragments too weakly. A star marks what is adsorbed. Each fragment is alone in its cell on a clean face, where a film that grows is crowded and rough. Energies are electronic, with no zero-point energy unless they say so. Against 15 barriers of small molecules on Ru, Rh, Ir and NiAl, derived from measurements (three are those of functionals that match molecular beams, one of them RPBE), the mean absolute error was 0.41 eV (46% of the mean size) in rev-vdW-DF2, 0.50 (55%) in r²SCAN+rVV10, 0.35 (39%) in optB88-vdW and 0.16 (18%) in RPBE. On average rev-vdW-DF2 put the 7 from the gas 0.56 eV (77%) too low, the 5 splittings on the surface 0.29 eV (31%) too low and the 3 recombinations 0.28 eV (22%) too high. In rev-vdW-DF2, 29 differences between them of over 0.2 eV (0.87 on average) were 58% off, and 86% had the right sign. So rev-vdW-DF2 missed our pass mark (0.2 eV and 25%, with differences under 50% off and 85% right in sign). RPBE met it. Trends between faces are barely tested. No measured case had a halogen, a precursor or a large ligand, or was on Mo or a silicide. In all 26 whole reactions that were checked against tabulated enthalpies (of metal halides, carbonyls and RuO₄), all four methods put the way from the gaseous precursor to the film too far uphill, by a mean 1.6 to 1.9 eV a molecule (47% to 57% of the mean size). Their spread doesn't show this error, and how it's shared among the steps is unknown."], "members": [{"member": "Mo(110)", "note": "Mo((CH3)3CN)2* has a ligand that touches its Mo only by another atom than the usual N, which is 3.46 Å away.", "rev-vdW-DF2": 0.45, "r²SCAN+rVV10": 0.47, "optB88-vdW": 0.44, "RPBE": 0.41}, {"member": "Mo(111)", "rev-vdW-DF2": 0.11, "r²SCAN+rVV10": 0.09, "optB88-vdW": 0.13, "RPBE": 0.05}, {"member": "Mo(321)", "rev-vdW-DF2": 0.59, "r²SCAN+rVV10": 0.59, "optB88-vdW": 0.61, "RPBE": 0.49}, {"member": "Mo₃Si(110)", "rev-vdW-DF2": 0.49, "r²SCAN+rVV10": 0.5, "optB88-vdW": 0.55, "RPBE": 0.84}, {"member": "Mo₅Si₃(110)", "rev-vdW-DF2": 0.16, "r²SCAN+rVV10": 0.18, "optB88-vdW": 0.15, "RPBE": 0.02}, {"member": "hexagonal MoSi₂(10-11)", "rev-vdW-DF2": 0.32, "r²SCAN+rVV10": 0.49, "optB88-vdW": 0.27, "RPBE": 0.35}, {"member": "tetragonal MoSi₂(110)", "rev-vdW-DF2": 0.42, "r²SCAN+rVV10": 0.54, "optB88-vdW": 0.42, "RPBE": 0.58}, {"member": "tetragonal MoSi₂(112)", "rev-vdW-DF2": 0.38, "r²SCAN+rVV10": 0.49, "optB88-vdW": 0.37, "RPBE": 0.24}, {"member": "β-Mo₂N(001)", "note": "Mo((CH3)3CN)2(N(CH3)2)* had the program's warning on its electronic state: density in vacuum. Mo((CH3)3CN)2* had the program's warning on its electronic state: density in vacuum. The top had the program's warning on its electronic state: density in vacuum.", "rev-vdW-DF2": 0.7, "r²SCAN+rVV10": 0.75, "optB88-vdW": 0.66, "RPBE": 0.59}], "agreement": {"margin": 0.05, "all methods but RPBE": {"on_each_member's_sign": {"agree": 9, "disagree": 0}, "on_each_pair's_order": {"agree": 23, "disagree": 0, "too_close_to_tell": 13}}, "all methods": {"on_each_member's_sign": {"agree": 7, "disagree": 0, "too_close_to_tell": 2}, "on_each_pair's_order": {"agree": 20, "disagree": 4, "too_close_to_tell": 12}}, "r²SCAN+rVV10 against rev-vdW-DF2": {"on_each_member's_sign": {"agree": 9, "disagree": 0}, "on_each_pair's_order": {"agree": 24, "disagree": 0, "too_close_to_tell": 12}, "mean_difference": 0.0533, "mean_absolute_difference_as_percent_of_the_mean_size": 14.4, "mean_absolute_difference_in_changes_between_members_as_percent_of_their_mean_size": 33.3}, "optB88-vdW against rev-vdW-DF2": {"on_each_member's_sign": {"agree": 9, "disagree": 0}, "on_each_pair's_order": {"agree": 31, "disagree": 0, "too_close_to_tell": 5}, "mean_difference": -0.00222, "mean_absolute_difference_as_percent_of_the_mean_size": 6.1, "mean_absolute_difference_in_changes_between_members_as_percent_of_their_mean_size": 17.0}, "RPBE against rev-vdW-DF2": {"on_each_member's_sign": {"agree": 7, "disagree": 0, "too_close_to_tell": 2}, "on_each_pair's_order": {"agree": 27, "disagree": 4, "too_close_to_tell": 5}, "mean_difference": -0.00556, "mean_absolute_difference_as_percent_of_the_mean_size": 31.2, "mean_absolute_difference_in_changes_between_members_as_percent_of_their_mean_size": 78.8}}}]}